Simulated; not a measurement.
{"formula": "FeGaGe", "space_group": "Fddd", "property": "plasma frequency and Fermi velocity", "method": {"name": "r²SCAN", "program": "The DFT code and BoltzTraP2 26.3.1", "known_error": "In our tests on 28 metals, its plasma frequencies missed the measured ones by 13% in the median and were mostly too high, most of all in the magnets Fe and FeSn, at 1.7 and 2.6 times the measured."}, "notes": ["BoltzTraP2 interpolated the bands from 2816 irreducible k-points. The sums over the Fermi surface are at 300 K, without spin–orbit coupling. The plasma frequency is Drude's, unscreened. All electrons are taken to have one mean free path λ, which isn't calculated. Correlations that make electrons heavier are left out.", "These are the figures of the magnetic order that is given, and can change much with that order.", "The remaining notes are on the crystal's structure and ground state.", "r²SCAN puts the magnetic metals Cr, Fe and Co too low in energy beside many of their compounds, so one that has been made can seem unstable, most of all where that element is among its competing phases.", "r²SCAN can give a metal moments that are too large, or that the real one lacks, and can choose the wrong order."], "structure": {"origin_choice": 2, "cell": {"a": 4.835, "b": 8.602, "c": 16.556}, "sites": [["Fe", "16g", 0.125, 0.125, 0.2522], ["Ga", "16f", 0.125, 0.287, 0.125], ["Ge", "16g", 0.125, 0.125, 0.5443]], "relaxed_in": "r²SCAN", "starting_structure": "a calculated one from the Alexandria database"}, "values": {"plasma_frequency_eV": 3.34, "rms_fermi_velocity_1e5_m_per_s": 3.96, "resistivity_times_mean_free_path_1e-16_ohm_m2": 18.9, "lowest_plasma_frequency_eV": 2.23, "highest_plasma_frequency_eV": 4.33, "resistivity_times_mean_free_path_along_best_axis_1e-16_ohm_m2": 11.9, "resistivity_times_mean_free_path_along_worst_axis_1e-16_ohm_m2": 37.9}, "ground_state": {"method": "r²SCAN", "program": "dft", "energy_above_hull_meV_per_atom": 94, "magnetic_order": "antiferromagnetic"}, "notes_on_the_results": {"notes": ["The plasma frequency is 4.33 eV along a, 3.14 along b and 2.23 along c, with a root mean square of 3.34. On their own k-mesh, these sums have 0.39 states per eV and atom at the Fermi level.", "The resistivity times λ is 11.9 × 10⁻¹⁶ Ω m² along a, 20.8 along b and 37.9 along c, with a harmonic mean of 18.9."]}, "run_times": {"this_property": ["r²SCAN single point with band energies, 11 runs (12 atoms, 480 k-points, spin-polarised): from 38 s (bands at 154 k-points) to 98 s (bands at 543 k-points) on 16 vCPUs, summing to 11 min.", "BoltzTraP2, band interpolation and Boltzmann transport, 4 runs (12 atoms, 12 bands): from 5 s (154 irreducible k-points) to 39 s (2,816 irreducible k-points) on 4 vCPUs (Intel Xeon), summing to 60 s.", "Together these used 3.1 vCPU-hours."]}}